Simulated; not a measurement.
{"formula": "KNaNpSe3", "space_group": "P2_1/m", "property": "Bader charges", "method": {"name": "r²SCAN+rVV10, with Bader's analysis of the density", "program": "our DFT code", "known_error": "In our tests on over 100 crystals, our DFT code's and VASP's mean charges of an element differed by 0.01 e in the median, and by about 0.3 e at most, in perchlorates, where our DFT code's match a calculation with all the electrons."}, "notes": ["Sites are numbered by element in the order of the structure's list, and are given only where an element's atoms differ by 0.05 e or more.", "A Bader charge is not an oxidation state: in a salt it's usually smaller, and in an alloy it also counts how the atoms share the space.", "Our own script averages the atoms' charges, and gives any maximum of the density on a bond between two like atoms of a non-metal or metalloid to those atoms.", "The values leave out spin–orbit coupling.", "The remaining notes are on the crystal's structure and ground state.", "A partly filled 5f shell has several states in r²SCAN, and a calculation can end in one that is up to 0.1 eV per atom above the lowest, with another gap and another ranking of the magnetic orders.", "The ground state's moments on neptunium are the spins alone, without the orbital moments that spin–orbit coupling brings. The real moments on neptunium, and their order, may be quite different, or they may vanish.", "r²SCAN puts the filled 5f levels of neptunium too high and the empty ones too low, so the real gap may be much wider than r²SCAN's.", "r²SCAN+rVV10 can choose the wrong magnetic order, or give one to a crystal that really has none."], "values": {"mean_charges_e": {"K": 0.79, "Na": 0.86, "Np": 1.91, "Se": -1.19}, "charges_of_unlike_sites_e": {"Se1": -1.21, "Se2": -1.2, "Se3": -1.15}, "mean_basin_volumes_Å3": {"K": 20.7, "Na": 10.1, "Np": 20.8, "Se": 38.9}}, "structure": {"cell": {"a": 7.837, "b": 4.246, "c": 10.139, "beta": 92.92}, "sites": [["K", "2e", 0.0781, 0.25, 0.1656], ["Na", "2e", 0.7616, 0.25, 0.5061], ["Np", "2e", 0.4152, 0.25, 0.8163], ["Se", "2e", 0.1206, 0.25, 0.6675], ["Se", "2e", 0.4387, 0.25, 0.3249], ["Se", "2e", 0.7015, 0.25, 0.0121]], "relaxed_in": "r²SCAN+rVV10", "starting_structure": "a calculated one from the Alexandria database"}, "ground_state": {"method": "r²SCAN+rVV10", "program": "our DFT code", "energy_above_hull_meV_per_atom": 39, "magnetic_order": "antiferromagnetic"}, "run_times": {"this_property": ["Our DFT code, r²SCAN+rVV10 single point with Bader charges (24 atoms, 80 k-points, spin-polarised): 38 min on 16 vCPUs (Intel Xeon)."]}}